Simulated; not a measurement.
{"formula": "Sr2PtAg3", "space_group": "Cm", "property": "optical response and colour of a metal", "method": {"name": "r²SCAN", "program": "dft", "known_error": "In our tests on 21 metals, its reflectance near 633 nm missed the measured one by 4 percentage points in the median, but by 19 to 28 in copper, TiN and AuAl₂, and in an earlier test by 38 in VN."}, "notes": ["The spectrum is that of independent particles, without local fields or spin–orbit coupling. The free electrons' damping isn't calculated, but taken as 0.1 eV. The transitions between bands are smeared by 0.1 eV, and their lifetimes, which would smooth peaks and dips, are left out.", "A reflectance is a flat surface's at normal incidence, and the colour is that of its mirror reflection in daylight. They and ε are means over polarisations. The film is free-standing and has that mean ε, and the sunlight is AM1.5G. The sphere is far smaller than the wavelength, and a value for a range is a mean over photon energy.", "r²SCAN puts the filled d bands of Ag too high, so any transitions from them begin too low, in a true metal by some tenths of an eV.", "The lowest plasmon is taken as the first energy at which ε₁ rises through zero with an ε₂ under 2, or under 5 if that zero is sharp. The strongest peak of energy loss can lie far higher."], "structure": {"cell": {"a": 10.955, "b": 4.67, "c": 7.592, "beta": 131.32}, "sites": [["Sr", "2a", 0, 0, 0], ["Sr", "2a", 0.0974, 0, 0.6043], ["Pt", "2a", 0.3935, 0, 0.6084], ["Ag", "2a", 0.3889, 0, 0.217], ["Ag", "2a", 0.7096, 0, 0.0157], ["Ag", "2a", 0.7163, 0, 0.4109]], "relaxed_in": "r²SCAN", "starting_structure": "a calculated one from the Alexandria database"}, "values": {"unscreened_plasma_energy_of_free_electrons_eV": 3.78, "least_unscreened_plasma_energy_over_polarisations_eV": 3.41, "polarisation_of_plasmon_and_onset": "in the direction in which the crystal conducts best", "lowest_plasmon_eV": 7.12, "interband_onset_eV": null, "reflectance_percent": {"450 nm": 46, "550 nm": 56, "633 nm": 55, "650 nm": 54}, "permittivity_at_633_nm": {"ε1": -2.9, "ε2": 17}, "interband_ε2": {"0.5 eV": 50, "0.75 eV": 24, "1 eV": 17, "1.25 eV": 15, "1.5 eV": 14, "2 eV": 17, "3 eV": 8.3, "5 eV": 3.4}, "plasmonic_quality_−ε1/ε2_at_633_nm": 0.16, "colour_CIELAB": {"L*": 79, "a*": -1, "b*": 9, "C*": 9}, "sunlight_absorbed_by_an_opaque_piece_percent": 45, "daylight_through_a_10_nm_film_percent": 34, "width_of_hyperbolic_range_eV": 0.0, "absorption_of_a_small_sphere_in_water_um2_per_um3": {"400 to 700 nm": 24, "700 to 1350 nm": 8.2}, "mean_interband_ε2_from_800_to_2500_nm": 21}, "ground_state": {"method": "r²SCAN", "program": "dft", "energy_above_hull_meV_per_atom": 37, "magnetic_order": "none"}, "notes_on_the_results": {"notes": ["The free electrons' plasma energy is 3.78 eV (4.2 along b, 3.7 nearly perpendicular to the bc plane and 3.4 at 9° from c). The plasmon is given for light polarised in the direction in which the crystal conducts best. That polarisation's ε₁ first rises through zero at 1.55 eV, but with an ε₂ of 12 that is too damped to count as a plasmon. The lowest zero that is sharp, or has little loss, is the plasmon at 7.12 eV.", "Up to 8 eV, the mean ε₂ of the transitions between bands has a local peak of 18 at 1.8 eV. For light polarised in the direction in which the crystal conducts best, the ε₂ of the transitions between bands is already over 1 at 0.3 eV, the lowest energy that is looked at, so no onset is given. A clear window, in which it stays under 1 just above the plasmon, is looked for only where the plasmon lies under 5 eV.", "At 633 nm, by axis, ε is −7.4 + 19i at 59° from a, −4.5 + 17i along b and 3.3 + 17i at 18° from c. Depending on the polarisation, the reflectance runs from 48 to 61%, a contrast of 13 points.", "The absorption of a small sphere of it in water has no strong, clear peak between 0.5 and 5 eV, but rises to 89 μm² per μm³ by 5 eV. The sphere's plasmon needs ε₁ near −3.5 and a small ε₂.", "From 1.16 eV to 2.12 eV, ε₁ is negative for one polarisation and positive for another, and that is the widest of several such stretches. But to count as hyperbolic it has to be larger in size than ε₂ in both, and no such range is 0.05 eV wide. Within that stretch it comes nearest at 1.36 eV, where ε is −4.7 + 12i along b and 4.1 + 11i at 5° from c."]}, "run_times": {"this_property": ["r²SCAN single point with independent-particle optics (6 atoms, 450 k-points, 106 bands, k·p interpolation between the k-points): 5.8 min on 4 vCPUs (Intel Xeon)."]}}